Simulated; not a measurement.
{"molecule": "MoF5(NHtBu)", "what": "The cross section and rate for the ionisation of (tert-butylamido)pentafluoromolybdenum by electrons, with its polarisability, in the gas", "formula": "C4H10F5MoN", "ligands": {"NHtBu": "tert-butylamido"}, "about": "Each species is calculated as one molecule in vacuum, in its lowest form found. Molecules are chosen to fill series, and some have never been made.", "series": ["The ions of MoF5X, in the gas"], "method": {"structure": "The lowest form found of the neutral, a singlet, from starts that the learned potential OrbMol-v2 proposed. It was relaxed in ωB97X-D3(BJ), in PySCF.", "cross_section": "The binary-encounter-Bethe (BEB) model of Kim and Rudd (Phys. Rev. A 50, 3954), a formula with no fitted constant, on the binding and kinetic energies of Hartree–Fock orbitals from PySCF 2.15.1. Those are in def2-TZVP. The level with the largest share (99%) of the orbital that ωB97X-D3(BJ)'s ion lacks is moved to ωB97M-V's vertical ionisation energy, as is any that lies above that, and the others keep Hartree–Fock's energies, which are often too deep. The rates depend strongly on those levels, so they're rougher than the peak. It's the total over all the ions that a collision gives, but leaves out excitation followed by autoionisation. Orbitals of like energies are listed together. Atoms beyond Ne have that basis uncontracted, and SBKJC core potentials, after Huo and Kim (Chem. Phys. Lett. 319, 576). Ionisation from those cores is left out.", "on_G₀W₀'s_levels": "The same sum, on ωB97X-D3(BJ)'s orbitals in that basis, with their binding energies from PySCF's G₀W₀ (density-fitted, by analytic continuation), and with no level moved. Each estimates a band of the photoelectron spectrum, without spin–orbit coupling, though beyond about 20 eV a real band often breaks up into satellites. Levels that DFT puts deeper than 40 eV only keep DFT's energies, and are marked so. A level's make-up is Löwdin's, in the free atoms' orbitals.", "dipole_and_polarisability": "ωB97M-V without its VV10 term, in PySCF, with all electrons in x2c-TZVPPall and diffuse functions. The polarisability is the electronic part alone, from the dipole in small static fields."}, "checks_against_measurements": ["On 1 measured peak cross section of a transition metal's compound, BEB on Hartree–Fock's levels is off by 0.30 Å² (2.0%), but that is too few to judge. BEB on G₀W₀'s levels is off by 9.7%.", "The rates, and the cross sections away from the peak, aren't checked.", "On 23 measured first photoelectron bands of transition metals' compounds (mostly closed shells), G₀W₀ is off by a mean of 0.25 eV (2.6%) and at most 0.7 eV, which passes the limit of 5% that was set beforehand. Their deeper levels aren't checked.", "On 16 measured polarisabilities (of hydrides, halides, three metallocenes and OsO4), ωB97M-V is off by a mean of 0.31 Å³ (3.6%), which passes the limit of 6% that was set beforehand, as do its trends. It had no case like this one, so this counts as unchecked."], "vertical_ionisation_energy_eV": {"ωB97M-V": 10.51, "PBE0-D3(BJ)": 10.33, "r²SCAN-D4": 10.09, "B2GP-PLYP-D3(BJ)": 10.62}, "Hartree–Fock_orbitals_[binding_eV,kinetic_eV,electrons]": [[12.1, 50.5, 2, "moved to the ionisation energy"], [13.6, 38.1, 2], [14.2, 34.1, 2], [14.8, 29.4, 2], [14.8, 44.0, 2], [15.2, 32.4, 2], [15.7, 30.7, 2], [16.5, 37.4, 2], [16.9, 87.1, 6], [17.4, 64.0, 2], [17.4, 78.8, 4], [17.6, 36.7, 2], [18.0, 75.5, 4], [18.4, 63.8, 2], [18.5, 76.9, 4], [19.3, 66.8, 2], [19.9, 67.8, 4], [20.4, 70.2, 2], [20.9, 65.6, 2], [21.4, 75.5, 2], [22.2, 41.2, 2], [26.4, 34.8, 4], [29.3, 41.8, 2], [34.0, 47.2, 2], [42.3, 107.9, 6], [43.4, 104.2, 4], [58.3, 51.4, 6], [90.0, 33.7, 2], [306.6, 435.9, 8], [425.9, 601.9, 2], [715.8, 1013.4, 10]], "BEB_cross_section_Å²": {"12 eV": 0.132, "15 eV": 0.536, "20 eV": 3.07, "30 eV": 9.21, "50 eV": 15.7, "70 eV": 18.1, "100 eV": 18.9, "200 eV": 16.6, "500 eV": 10.6, "1000 eV": 6.62}, "its_peak": {"eV": 100, "Å²": 18.9}, "BEB_rate_coefficient_for_Maxwellian_electrons_m³_per_s": {"kT = 2 eV": {"value": 1.1e-16, "with_the_methods'_highest_and_lowest_ionisation_energies": [1e-16, 1.3e-16]}, "kT = 3 eV": {"value": 1.3e-15, "with_the_methods'_highest_and_lowest_ionisation_energies": [1.2e-15, 1.4e-15]}, "kT = 5 eV": {"value": 1.2e-14, "with_the_methods'_highest_and_lowest_ionisation_energies": [1.2e-14, 1.2e-14]}, "kT = 10 eV": {"value": 8.8e-14, "with_the_methods'_highest_and_lowest_ionisation_energies": [8.7e-14, 8.9e-14]}}, "on_G₀W₀'s_levels": {"G₀W₀_levels_[binding_eV,kinetic_eV,electrons,make-up]": [[10.9, 55.2, 2, "47% N 2p"], [12.4, 42.6, 2, "63% C 2p"], [13.2, 34.9, 2, "60% C 2p, 28% H 1s"], [13.3, 52.6, 2, "35% C 2p, 22% F 2p"], [13.8, 88.3, 2, "94% F 2p"], [13.9, 32.9, 2, "55% C 2p, 38% H 1s"], [14.0, 40.1, 2, "43% C 2p, 31% H 1s"], [14.2, 82.4, 4, "86% F 2p"], [14.6, 45.4, 2, "42% C 2p, 28% F 2p"], [14.6, 72.6, 2, "73% F 2p"], [14.7, 87.5, 4, "97% F 2p"], [15.2, 54.4, 2, "44% F 2p, 28% C 2p"], [15.3, 68.5, 2, "66% F 2p, 21% C 2p"], [15.5, 82.9, 4, "93% F 2p"], [16.1, 31.5, 2, "61% C 2p, 23% H 1s"], [16.1, 58.0, 4, "50% F 2p, 24% C 2p"], [16.7, 62.6, 4, "57% F 2p"], [17.3, 56.4, 2, "42% F 2p, 24% C 2p"], [17.3, 67.2, 2, "71% F 2p, 28% Mo 4d"], [18.0, 68.3, 4, "53% F 2p, 20% Mo 4d"], [19.6, 40.6, 2, "27% N 2p, 23% H 1s"], [23.2, 35.6, 4, "46% C 2s, 31% H 1s"], [25.2, 43.2, 2, "39% C 2s, 20% H 1s"], [28.6, 47.0, 2, "41% N 2s, 28% C 2s"], [35.6, 109.5, 6, "94% F 2s"], [36.5, 105.1, 4, "86% F 2s"], [51.1, 50.8, 6, "95% Mo 4p", "DFT's"], [78.2, 33.5, 2, "97% Mo 4s", "DFT's"], [280.5, 435.5, 8, "99% C 1s", "DFT's"], [393.9, 601.3, 2, "100% N 1s", "DFT's"], [674.0, 1012.8, 10, "100% F 1s", "DFT's"]], "BEB_cross_section_Å²": {"12 eV": 0.0856, "15 eV": 0.951, "20 eV": 5.16, "30 eV": 12.5, "50 eV": 19.7, "70 eV": 22.2, "100 eV": 22.9, "200 eV": 19.7, "500 eV": 12.4, "1000 eV": 7.73}, "its_peak": {"eV": 94, "Å²": 22.9}, "BEB_rate_coefficient_for_Maxwellian_electrons_m³_per_s": {"kT = 2 eV": 1.6e-16, "kT = 3 eV": 2e-15, "kT = 5 eV": 1.8e-14, "kT = 10 eV": 1.2e-13}, "agreement": "Its first level, at 10.87 eV, is 3% above ωB97M-V's vertical ionisation energy. Its peak is 21% above that on Hartree–Fock's levels, and its rate at kT = 3 eV is 56% above theirs."}, "in_ωB97M-V": {"dipole_moment_D": 5.69, "mean_polarisability_Å³": 16.3}, "atoms_in_ωB97X-D3(BJ)_Å": "Mo 0.000 0.000 0.000; F -0.757 -0.084 1.683; F 1.647 0.617 0.570; F 0.672 -1.682 0.403; F 0.589 0.420 -1.680; F -1.342 -0.929 -0.869; C -1.967 3.836 -0.154; C -1.082 2.808 -0.870; C 0.288 3.422 -1.178; C -1.783 2.310 -2.140; N -0.907 1.665 0.071; H -1.489 4.190 0.774; H -2.134 4.708 -0.803; H -2.951 3.405 0.095; H 0.791 3.733 -0.250; H 0.939 2.715 -1.707; H 0.154 4.311 -1.814; H -2.745 1.836 -1.892; H -1.167 1.582 -2.684; H -1.977 3.164 -2.807; H -1.405 1.821 0.942", "run_times": ["ωB97X-D3(BJ) relaxations of a neutral species, with its vibrations, and its single points in four functionals and with spin–orbit coupling, and its ions at that structure, its Hartree–Fock orbitals and its dipole in small fields, in PySCF (21 atoms): 1,213 s on 16 vCPUs (AMD EPYC).", "ωB97X-D3(BJ) single points of a neutral and its cation, with the neutral's Hartree–Fock orbitals and G0W0 levels, in PySCF (21 atoms): 395 s on 16 vCPUs (AMD EPYC)."]}